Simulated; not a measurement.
{"formula": "Sr2Ti4O9F2", "space_group": "C2/m", "property": "lattice thermal conductivity", "of": {"temperature_K": 600}, "method": {"name": "the phonons' Boltzmann equation with three-phonon, four-phonon and isotope scattering, and wave-like tunnelling between branches, on forces from r²SCAN", "program": "The DFT code, phono3py 4.13 and FourPhonon 1.3, with our own scripts for the force constants", "known_error": "In our tests near 300 K, some in PBEsol, crystals that were too anharmonic for this method or had imaginary modes came out at 0.3 to 4 times the measured value."}, "notes": ["The crystal is taken as perfectly ordered, and any mixing of its elements on one kind of site, as in a solid solution, would usually lower the conductivity, and greatly if their masses differ widely.", "An element's sites are numbered in the order in which the structure lists them.", "Wavevectors q are in the reciprocal axes of the conventional cell.", "The remaining notes are on the crystal's structure and ground state.", "In a wide-gap oxide of Ti, V, Nb, Ta, Mo or W, the gap in r²SCAN is typically 0 to 15% below the measured edge of absorption, by our tests."], "caution": "Some of these results are doubtful; see the notes after them.", "structure": {"cell": {"a": 14.772, "b": 3.815, "c": 10.285, "beta": 133.86}, "sites": [["Sr", "4i", 0.4175, 0, 0.1476], ["Ti", "4i", 0.1168, 0, 0.544], ["Ti", "4i", 0.1624, 0, 0.2296], ["O", "2a", 0, 0, 0], ["O", "4i", 0.0639, 0, 0.6643], ["O", "4i", 0.1117, 0, 0.3421], ["O", "4i", 0.3042, 0, 0.7608], ["O", "4i", 0.3529, 0, 0.4364], ["F", "4i", 0.2084, 0, 0.0576]], "relaxed_in": "r²SCAN", "starting_structure": "a guess, made by putting other elements into another crystal's structure, and relaxing or resizing it with learned potentials"}, "values": {"conductivity_W_per_m_K": null}, "ground_state": {"method": "r²SCAN", "program": "dft", "energy_above_hull_meV_per_atom": 2, "magnetic_order": "none"}, "notes_on_the_results": {"notes": ["The conductivity isn't settled, since at 600 K the calculated widths of its phonons are on average 10.5% of their frequencies, and we trust this perturbation theory only up to 8%. The fitted force constants give no imaginary phonon.", "The solution itself came to 1.90 W/(m K), as a mean over directions. That and the figures below may be far off, and count as no values. In our tests, crystals that were too anharmonic mostly came out at 0.4 to 0.9 times their measured conductivities, but CuI at 4 times. The force constants were fitted to the forces in 82 randomly displaced supercells, with Born charges found by perturbation theory with r²SCAN.", "By direction, the solution came to 1.64 W/(m K) along a, 2.29 along b and 1.67 along c, and its principal values are 1.63, 1.77 and 2.29. The lowest lies 16° from a.", "The heat capacity is 3.13 MJ/(m³ K). In displacements as large as classical thermal motion's, the cubic forces are 20% of the harmonic ones. The strongest bonds set that figure, which says little of a loosely held atom. Over all the modes, most of which carry little heat, the phonons' widths are on average 10.5% of their frequencies. Four-phonon collisions make 17% of the scattering of those that carry the heat.", "Half of the heat is carried by phonons below 96 cm⁻¹, and nine tenths below 497, in a spectrum that reaches 948. Half is carried by free paths of over 1.1 nm, in modes that hold 2.5% of the heat capacity. Half is carried by phonons that are faster than 2.9 km/s, and half by those that live longer than 0.62 ps. These medians follow whichever modes still carry the heat, so more scattering can raise them.", "By frequency, in steps of 100 cm⁻¹ from zero, the shares of the heat are 51, 13, 9, 12, 5, 3, 2 and 3%, with 2% above 800. By branch, counted from the lowest at each wavevector, the first 6 carry 16, 20, 11, 2, 2 and 2%, and the other 45 together 47%.", "These are the 8 modes with the largest shares of the heat on this mesh of 450 wavevectors, each with its number of equivalent wavevectors, its frequency, speed and lifetime, and their joint share: branch 3 at q = (0, 1/15, 0), ×2, 47 cm⁻¹, 7.7 km/s, 5.2 ps, 4.1%; branch 1 at q = (0, 1/15, 0), ×2, 21 cm⁻¹, 3.6 km/s, 19 ps, 3.2%; branch 2 at q = (1/3, 0, −1/5), ×2, 28 cm⁻¹, 3.5 km/s, 11 ps, 2.7%; branch 2 at q = (0, 1/15, 0), ×2, 27 cm⁻¹, 4.5 km/s, 9.5 ps, 2.5%; branch 2 at q = (0, 0, 1/5), ×2, 40 cm⁻¹, 4.3 km/s, 5.0 ps, 2.1%; branch 2 at q = (1/3, 1/15, −1/5), ×4, 37 cm⁻¹, 3.7 km/s, 4.7 ps, 2.1%; branch 3 at q = (0, 0, 1/5), ×2, 51 cm⁻¹, 4.7 km/s, 4.0 ps, 2.0%; branch 1 at q = (0, 1/15, 1/5), ×4, 36 cm⁻¹, 3.0 km/s, 5.5 ps, 1.8%. The modes nearest Γ also stand for the longer waves that the mesh misses, so their shares, and those of the lowest frequencies, depend on the mesh. The four-phonon rates are sampled at random, so the lifetime and share of a mode that is scattered mostly that way can be far off.", "It would be 10% higher without four-phonon scattering, the same with one isotope of each element, and the same by relaxation times, which treat every collision as resisting the flow. Tunnelling between modes gives 56% of it, or 1.1 W/(m K), which is left out of the shares of the heat above. Our own correction for the longest sound waves, which phono3py's mesh samples poorly, gives 5% of the conductivity. In grains of 100 nm, whose walls scatter every phonon, it is 1.82 W/(m K), or 96% as much. That includes 1.1 W/(m K) of tunnelling, which was calculated again with the walls' scattering added to the modes' widths. Of the heat in those grains, tunnelling aside, half is carried below 120 cm⁻¹ and nine tenths below 516, and the lowest three branches carry 42%. With tunnelling, the conductivity within such a grain is 1.59 W/(m K) along a, 2.17 along b and 1.61 along c. Tunnelling isn't calculated again for the mean values without four-phonon scattering and with one isotope of each element, but is held at 1.1 W/(m K).", "By the fitted force constants, the lowest optical mode at Γ is 79 cm⁻¹, with 38% of its kinetic energy on Sr, 35% on O (14% on O1 and 12% on O3), 15% on Ti and 12% on F; and the lowest mode of the waves that double the cell, at the zone-boundary point q = (1, 0, 0), is 51 cm⁻¹, moving the atoms mostly along c, with 71% of its kinetic energy on Sr and 17% on Ti (12% on Ti1). A mode can be low because its atoms are heavy, so these shares needn't show which atom is held most loosely.", "At 600 K its phonons are strongly damped. Heat then also shifts their frequencies, which is left out, and can change the value by a third or more.", "A separate calculation of its harmonic spectrum, by frozen waves, found no imaginary mode at its own wavevectors."]}, "run_times": {"this_property": ["Drawing of randomly displaced supercells: 2 s on 4 vCPUs (Intel Xeon).", "r²SCAN single point, 38 runs: from 20 s to 32 s (both of those: 68 atoms, 4 k-points) on 4 vCPUs (AMD EPYC), summing to 16 min.", "r²SCAN single point, 48 runs: from 10 s (51 atoms, 12 k-points) to 21 s (85 atoms, 8 k-points) on 16 vCPUs (AMD EPYC), summing to 11 min.", "r²SCAN DFPT permittivity and Born charges with their ground state (17 atoms, 48 k-points, further k-points of its own for the field's response): 11 s on 16 vCPUs (AMD EPYC).", "phono3py and FourPhonon, phonon Boltzmann transport with three-phonon scattering and randomly sampled four-phonon processes, after a fit of force constants to given forces (17 atoms, 450 three-phonon q-points): 5.2 min on 16 vCPUs (AMD EPYC).", "Together these used 5.5 vCPU-hours."]}}